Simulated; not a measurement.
{"formula": "Ta2AlC", "space_group": "P6_3/mmc", "property": "the optical frequencies, with the atoms that move in each", "method": {"name": "lattice dynamics at Γ, starting from the crystal as relaxed in r²SCAN", "program": "our DFT code", "run_in": "r²SCAN", "as_run": ["Our DFT code calculated the vibrations at Γ by perturbation theory in r²SCAN, for the relaxed crystal."], "in_general": "The harmonic frequencies at the zone centre of the primitive cell are calculated in the ground state's own method and magnetic order, for a metal or an insulator. They leave out the longitudinal shift, anharmonicity and the rest of the zone, so they can't show that a crystal is stable. Against 15 or more crystals' measurements, r²SCAN's and HSE06's highest frequency was typically 2 or 3% off, more if soft. Our DFT code gives the force constants, or VASP the forces on displaced atoms, from which our own scripts take them. The scripts impose the crystal's symmetry and the acoustic sum rule, and find the modes."}, "notes": ["Our DFT code calculated the vibrations at Γ by perturbation theory in r²SCAN, for the relaxed crystal."], "values": {"lowest_optical_vibration_at_Γ_in_cm⁻¹": 66, "highest_vibration_at_Γ_without_the_longitudinal_shift_in_cm⁻¹": 667}, "structure": {"cell": {"a": 3.075, "c": 13.932}, "sites": [["Ta", "4f", "1/3", "2/3", 0.5904], ["Al", "2c", "1/3", "2/3", 0.25], ["C", "2a", 0, 0, 0]], "relaxed_in": "r²SCAN", "starting_structure": "a calculated one from the Materials Project"}, "notes_on_the_results": {"notes": ["Optical vibrations at Γ in cm⁻¹, each with the element that has the largest share of its kinetic energy: 66 (×2, 97% Ta), 97 (97% Ta), 114 (×2, 89% Ta), 132 (×2, 100% Ta), 172 (94% Ta), 192 (×2, 93% Al), 193 (×2, 89% Al), 200 (100% Ta), 344 (94% Al), 357 (93% Al), 635 (97% C), 636 (97% C), 666 (×2, 97% C), 667 (×2, 97% C).", "Each element's frequency in cm⁻¹, if one of its atoms moved in every primitive cell, all in step, with the other atoms held, as a root mean square over sites and directions: Ta 144, Al 249 and C 646. That leaves out the forces between an atom and its own copies, the nearest 3.1 Å away, so an atom that moved alone could be far faster. The root mean square of all the frequencies at Γ, with the three acoustic ones as zero, is 361 cm⁻¹."]}, "run_times": {"this_calculation": ["Our DFT code, r²SCAN DFPT Γ-point phonons with their ground state (8 atoms, 1,024 k-points): 1.9 min on 16 vCPUs (AMD EPYC)."]}}